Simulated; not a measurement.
{"formula": "CuFeBr4", "space_group": "I-4", "property": "Bader charges", "method": {"name": "r²SCAN+U+rVV10 (U = 2.5 eV on Fe), with Bader's analysis of the density", "program": "our DFT code", "known_error": "In our tests on over 100 crystals, our DFT code's and VASP's mean charges of an element differed by 0.01 e in the median, and by about 0.3 e at most, in perchlorates, where our DFT code's match a calculation with all the electrons."}, "notes": ["A Bader charge is not an oxidation state: in a salt it's usually smaller, and in an alloy it also counts how the atoms share the space.", "Our own script averages the atoms' charges, and gives any maximum of the density on a bond between two like atoms of a non-metal or metalloid to those atoms.", "The remaining notes are on the crystal's structure and ground state.", "r²SCAN binds monovalent Cu in halides too weakly against divalent Cu and the metal, by 0.3 to 0.5 eV for each Cu atom in our tests against measurement. So it makes the real CuCl, CuBr and CuI unstable, and halides with less Cu too stable.", "In our tests on five chlorides and bromides, the gap in r²SCAN with a U was up to 1.5 eV too narrow.", "r²SCAN+U+rVV10 can choose the wrong magnetic order, or give one to a crystal that really has none."], "values": {"mean_charges_e": {"Cu": 0.61, "Fe": 1.37, "Br": -0.5}, "mean_basin_volumes_Å3": {"Cu": 15.0, "Fe": 12.7, "Br": 34.7}}, "structure": {"cell": {"a": 5.586, "c": 10.676}, "sites": [["Cu", "2a", 0, 0, 0], ["Fe", "2c", 0, 0.5, 0.25], ["Br", "8g", 0.253, 0.2563, 0.1251]], "relaxed_in": "r²SCAN+U+rVV10 (U = 2.5 eV on Fe)", "starting_structure": "a calculated one from the Open Quantum Materials Database"}, "ground_state": {"method": "r²SCAN+U+rVV10", "program": "our DFT code", "energy_above_hull_meV_per_atom": 70, "magnetic_order": "antiferromagnetic"}, "run_times": {"this_property": ["Our DFT code, r²SCAN+U+rVV10 single point with Bader charges (12 atoms, 128 k-points, spin-polarised): 27 s on 16 vCPUs (Intel Xeon)."]}}